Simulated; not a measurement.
{"formula": "Sr2Ni5Zn12", "space_group": "R-3m", "property": "Bader charges", "method": {"name": "r²SCAN, with Bader's analysis of the density", "program": "our DFT code", "known_error": "In our tests on over 100 crystals, our DFT code's and VASP's mean charges of an element differed by 0.01 e in the median, and by about 0.3 e at most, in perchlorates, where our DFT code's match a calculation with all the electrons."}, "notes": ["Sites are numbered by element in the order of the structure's list, and are given only where an element's atoms differ by 0.05 e or more.", "A Bader charge is not an oxidation state: in a salt it's usually smaller, and in an alloy it also counts how the atoms share the space.", "Our own script averages the atoms' charges, and gives any maximum of the density on a bond between two like atoms of a non-metal or metalloid to those atoms.", "Electrons between the atoms, as in an electride, count as an atom's unless the density has a maximum there."], "structure": {"cell": {"a": 8.916, "c": 12.621}, "sites": [["Sr", "6c", 0, 0, 0.345], ["Ni", "6c", 0, 0, 0.0978], ["Ni", "9d", 0.5, 0, 0.5], ["Zn", "18f", 0.2794, 0, 0], ["Zn", "18h", 0.1525, 0.8475, 0.1815]], "relaxed_in": "r²SCAN", "starting_structure": "a calculated one from the Alexandria database"}, "values": {"mean_charges_e": {"Sr": 1.31, "Ni": -0.32, "Zn": -0.08}, "charges_of_unlike_sites_e": {"Ni1": -0.2, "Ni2": -0.41}, "mean_basin_volumes_Å3": {"Sr": 18.0, "Ni": 13.5, "Zn": 15.5}}, "ground_state": {"method": "r²SCAN", "program": "our DFT code", "energy_above_hull_meV_per_atom": 42, "magnetic_order": "none"}, "run_times": {"this_property": ["Our DFT code, r²SCAN single point with Bader charges (19 atoms, 400 k-points): 29 s on 16 vCPUs (AMD EPYC)."]}}